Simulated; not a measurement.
{"series": "2 H at the O vacancy of amorphous InGaZn₄O₇ in a stack of amorphous HfO₂ on amorphous InGaZn₄O₇, by its depth at interface 1, amorphous InGaZn₄O₇ under amorphous HfO₂", "what_changes": "its depth, and with it the local bonds and strain, which differ from site to site", "about": "These values are gathered from the members' own records, and the series may have further members that aren't given here. A pair of members is compared in the methods that have both. The methods disagree on it if two put it in opposite orders, each by more than any stated margin, and it's otherwise too close to tell if one is within that margin. Signs are counted likewise. A percentage is null where the mean size is within the margin. Agreement between methods doesn't show that they're right.", "quantities": [{"quantity": "the binding energy against the free atoms or radicals, in eV, with the Fermi level at mid-gap in amorphous InGaZn₄O₇", "methods_and_checks": ["Plane-wave PAW DFT, with waves that fade out about a cutoff of 510 eV and end at 561, the one k-point (¼, ¼, ¼) and 0.01 eV of Gaussian smearing. The meta-GGA r²SCAN and the screened hybrid HSE06 each relaxed all the atoms, at a fixed lattice. The learned potential PET-MAD proposed the forms. Each defect is in its lowest held charge, and a group such as OH is whole unless a note says otherwise. A layer's band edges are calculated apart, in the same functional on a k-mesh, and lined up by the potential at its inner atoms. They are the bulk material's, and lack a thin layer's confinement, though a monolayer's are those of the lone sheet. A crystal's have r²SCAN's shift from spin–orbit coupling, which nothing else has, and a glass's lie in the tails of its bands. Against 10 measured activation energies of H₂'s reaction with dangling bonds and of the H's loss, with zero-point terms, HSE06 was 0.35 eV off on average (16% of their size). That missed our marks, but beat predicting no change between like cases. The others' mean misses were: HISS 0.36 eV (17%), r²SCAN 0.39 eV (18%). At the Si and Ge of a channel, its barriers counted from H₂ in the gas were on average 0.33 eV too low (21%), and its energies to free an H atom 0.48 eV too high (18%). Some of the measured barriers count from H₂ dissolved in the oxide, which could move that first error by 0.1 eV (6%) either way. Those are all in Si, SiGe, SiC or SiO₂, and no other material's, passivant's or step's energy was checked. r²SCAN's anharmonic X–H stretches were on average 2.6% from 12 measured ones, some of them on free surfaces. That failed our check, as it did no better between like cases than predicting no change. Against 10 measured levels of dangling bonds at Si and SiC under SiO₂, HSE06 was 0.58 eV off on average (28% of the gap). That failed our check, as it did no better between like cases than predicting no change. On Si its +1/0 levels were on average 0.31 eV too low (28%), and its 0/−1 levels 0.13 eV too high (12%). On SiC those of a C adatom over a second-layer C, which may not be the measured centre, were 2.01 eV too high (62%). Against 46 measured levels of main-group defects in bulk crystals, placed in the middle of such stacks' channels, HSE06 gave a value for 43, and was 0.13 eV off on average (7% of the gap). That missed our marks, but beat predicting no change between like cases. Against 24 measured levels of transition metals placed likewise, HSE06 was 0.18 eV off on average (13% of the gap). That passed our check. Against 9 measured levels in insulators, which are less surely assigned, HSE06 gave a value for 7, and was 0.54 eV off on average (8% of the insulator's calculated gap), mostly too low. That missed our marks, but beat predicting no change between like cases. Against 36 measured valence offsets at insulators, HSE06 was 0.73 eV off on average (36% of their size), mostly too low. That missed our marks, but beat predicting no change between like cases. HSE06's isotropic hyperfine couplings were a median of 22% from 9 measured ones. That missed our marks, but beat predicting no change between like cases."], "members": [{"member": "at a depth of 0.6 Å (O142, which was bonded to one Ga, one Hf and one Zn)", "note": "At mid-gap HSE06 has the charge +2 when bare, and +4 with the passivant. Bare: In HSE06's charge +2 and +1 the atoms that have moved or rebonded reach nearly or right across the cell, so that form may need its own periodic images. In HSE06's charge +4 the passivant has left the vacancy's neighbours, and bonds only to O116 and O104. That charge's energies and levels are those of the open vacancy with the passivant beside it. Bare: In r²SCAN charge +2 lies 1.83 eV lower, by its relaxation alone, once the defect has moved to a site nearby, which isn't counted here. Bare: In HSE06's charge +2 the stack has rebonded well beyond the defect, and an atom over 5 Å away has moved by over 1 Å. Its energy and levels include that rearrangement. With the passivant: In r²SCAN charge +4 lies 1.13 eV lower, by its relaxation alone, once the defect has moved to a site nearby, which isn't counted here.", "HSE06": 7.09, "HISS": 7.27, "r²SCAN": 6.55}, {"member": "at a depth of 1.8 Å (O92, which was bonded to two Zn, one Ga and one In)", "note": "At mid-gap HSE06 has the charge +2 when bare, and +4 with the passivant. In HSE06's charge +4 the passivant has left the vacancy's neighbours, and bonds only to O217 and O137. That charge's energies and levels are those of the open vacancy with the passivant beside it. This site's other passivants may count from the higher form, so their energies needn't compare with these. With the passivant: In charge 0 the atoms ended in different forms in HSE06 and r²SCAN, so part of their difference is one of structure.", "HSE06": 7.9, "HISS": 8.21, "r²SCAN": 7.25}, {"member": "at a depth of 2.7 Å (O84, which was bonded to three Zn and one Ga)", "note": "At mid-gap HSE06 has the charge +2 when bare, and +4 with the passivant. In HSE06's charge +4 the passivant has left the vacancy's neighbours, and bonds only to O68 and O236. That charge's energies and levels are those of the open vacancy with the passivant beside it. This site's other passivants may count from the higher form, so their energies needn't compare with these. Bare: In HSE06's charge +2 the stack has rebonded well beyond the defect, and an atom over 5 Å away has moved by over 1 Å. Its energy and levels include that rearrangement. Bare: In HSE06 the far atoms' potential fits the model of charge +2 poorly, so its correction is less sure. With the passivant: In HSE06 these atoms have left their sites in the clean stack, by up to 1.5 Å: in charge +4, O92. The energies and levels of such a charge include that rearrangement. With the passivant: In HSE06's charge +4 the stack has rebonded well beyond the defect, and an atom over 5 Å away has moved by over 1 Å. Its energy and levels include that rearrangement. With the passivant: In HSE06 the far atoms' potential fits the model of charge +4 poorly, so its correction is less sure.", "HSE06": 8.2, "HISS": 8.54, "r²SCAN": 7.56}, {"member": "at a depth of 6.7 Å (O86, which was bonded to two Ga and one Zn)", "note": "At mid-gap HSE06 has the charge +2 when bare, and +4 with the passivant. Bare: In HSE06's charge +2 the atoms that have moved or rebonded reach nearly or right across the cell, so that form may need its own periodic images. In HSE06's charge +4 the passivant has left the vacancy's neighbours, and bonds only to O76 and O100. That charge's energies and levels are those of the open vacancy with the passivant beside it. Bare: In charge +1 the atoms ended in different forms in HSE06 and r²SCAN, so part of their difference is one of structure. With the passivant: In HSE06 these atoms have left their sites in the clean stack, by up to 1.9 Å: in charge +4, Zn49. The energies and levels of such a charge include that rearrangement. With the passivant: In charge +2 the atoms ended in different forms in HSE06 and r²SCAN, so part of their difference is one of structure.", "HSE06": 6.8, "HISS": 7.04, "r²SCAN": 6.31}], "agreement": {"margin": 0.05, "all methods": {"on_each_member's_sign": {"agree": 4, "disagree": 0}, "on_each_pair's_order": {"agree": 6, "disagree": 0}}, "HISS against HSE06": {"on_each_member's_sign": {"agree": 4, "disagree": 0}, "on_each_pair's_order": {"agree": 6, "disagree": 0}, "mean_difference": 0.268, "mean_absolute_difference_as_percent_of_the_mean_size": 3.6, "mean_absolute_difference_in_changes_between_members_as_percent_of_their_mean_size": 11.0}, "r²SCAN against HSE06": {"on_each_member's_sign": {"agree": 4, "disagree": 0}, "on_each_pair's_order": {"agree": 6, "disagree": 0}, "mean_difference": -0.58, "mean_absolute_difference_as_percent_of_the_mean_size": 7.7, "mean_absolute_difference_in_changes_between_members_as_percent_of_their_mean_size": 11.6}}}, {"quantity": "the energy that passivation takes up, in eV, with atoms exchanged with their elements and the Fermi level at mid-gap in amorphous InGaZn₄O₇"}, {"quantity": "the level +4/+2 with the passivant, in eV over the valence edge of amorphous InGaZn₄O₇", "methods_and_checks": ["Plane-wave PAW DFT, with waves that fade out about a cutoff of 510 eV and end at 561, the one k-point (¼, ¼, ¼) and 0.01 eV of Gaussian smearing. The meta-GGA r²SCAN and the screened hybrid HSE06 each relaxed all the atoms, at a fixed lattice. The learned potential PET-MAD proposed the forms. Each defect is in its lowest held charge, and a group such as OH is whole unless a note says otherwise. A layer's band edges are calculated apart, in the same functional on a k-mesh, and lined up by the potential at its inner atoms. They are the bulk material's, and lack a thin layer's confinement, though a monolayer's are those of the lone sheet. A crystal's have r²SCAN's shift from spin–orbit coupling, which nothing else has, and a glass's lie in the tails of its bands. Against 10 measured activation energies of H₂'s reaction with dangling bonds and of the H's loss, with zero-point terms, HSE06 was 0.35 eV off on average (16% of their size). That missed our marks, but beat predicting no change between like cases. The others' mean misses were: HISS 0.36 eV (17%), r²SCAN 0.39 eV (18%). At the Si and Ge of a channel, its barriers counted from H₂ in the gas were on average 0.33 eV too low (21%), and its energies to free an H atom 0.48 eV too high (18%). Some of the measured barriers count from H₂ dissolved in the oxide, which could move that first error by 0.1 eV (6%) either way. Those are all in Si, SiGe, SiC or SiO₂, and no other material's, passivant's or step's energy was checked. r²SCAN's anharmonic X–H stretches were on average 2.6% from 12 measured ones, some of them on free surfaces. That failed our check, as it did no better between like cases than predicting no change. Against 10 measured levels of dangling bonds at Si and SiC under SiO₂, HSE06 was 0.58 eV off on average (28% of the gap). That failed our check, as it did no better between like cases than predicting no change. On Si its +1/0 levels were on average 0.31 eV too low (28%), and its 0/−1 levels 0.13 eV too high (12%). On SiC those of a C adatom over a second-layer C, which may not be the measured centre, were 2.01 eV too high (62%). Against 46 measured levels of main-group defects in bulk crystals, placed in the middle of such stacks' channels, HSE06 gave a value for 43, and was 0.13 eV off on average (7% of the gap). That missed our marks, but beat predicting no change between like cases. Against 24 measured levels of transition metals placed likewise, HSE06 was 0.18 eV off on average (13% of the gap). That passed our check. Against 9 measured levels in insulators, which are less surely assigned, HSE06 gave a value for 7, and was 0.54 eV off on average (8% of the insulator's calculated gap), mostly too low. That missed our marks, but beat predicting no change between like cases. Against 36 measured valence offsets at insulators, HSE06 was 0.73 eV off on average (36% of their size), mostly too low. That missed our marks, but beat predicting no change between like cases. HSE06's isotropic hyperfine couplings were a median of 22% from 9 measured ones. That missed our marks, but beat predicting no change between like cases."], "members": [{"member": "at a depth of 0.6 Å (O142, which was bonded to one Ga, one Hf and one Zn)", "note": "In HSE06's charge +4 the passivant has left the vacancy's neighbours, and bonds only to O116 and O104. That charge's energies and levels are those of the open vacancy with the passivant beside it. Bare: In r²SCAN charge +2 lies 1.83 eV lower, by its relaxation alone, once the defect has moved to a site nearby, which isn't counted here. Bare: In HSE06's charge +2 the stack has rebonded well beyond the defect, and an atom over 5 Å away has moved by over 1 Å. Its energy and levels include that rearrangement. With the passivant: In r²SCAN charge +4 lies 1.13 eV lower, by its relaxation alone, once the defect has moved to a site nearby, which isn't counted here.", "HSE06": 2.19, "HISS": 2.68, "TASK": 1.16, "r²SCAN": 1.24}, {"member": "at a depth of 1.8 Å (O92, which was bonded to two Zn, one Ga and one In)", "note": "In HSE06's charge +4 the passivant has left the vacancy's neighbours, and bonds only to O217 and O137. That charge's energies and levels are those of the open vacancy with the passivant beside it. This site's other passivants may count from the higher form, so their energies needn't compare with these. With the passivant: In charge 0 the atoms ended in different forms in HSE06 and r²SCAN, so part of their difference is one of structure.", "HSE06": 2.88, "HISS": 3.47, "TASK": 1.91, "r²SCAN": 1.88}, {"member": "at a depth of 6.7 Å (O86, which was bonded to two Ga and one Zn)", "note": "In HSE06's charge +4 the passivant has left the vacancy's neighbours, and bonds only to O76 and O100. That charge's energies and levels are those of the open vacancy with the passivant beside it. Bare: In charge +1 the atoms ended in different forms in HSE06 and r²SCAN, so part of their difference is one of structure. With the passivant: In HSE06 these atoms have left their sites in the clean stack, by up to 1.9 Å: in charge +4, Zn49. The energies and levels of such a charge include that rearrangement. With the passivant: In charge +2 the atoms ended in different forms in HSE06 and r²SCAN, so part of their difference is one of structure.", "HSE06": 2.49, "HISS": 3.01, "TASK": 1.77, "r²SCAN": 1.56}], "agreement": {"margin": 0.05, "HISS against HSE06": {"on_each_member's_sign": {"agree": 3, "disagree": 0}, "on_each_pair's_order": {"agree": 3, "disagree": 0}, "mean_difference": 0.533, "mean_absolute_difference_as_percent_of_the_mean_size": 21.2, "mean_absolute_difference_in_changes_between_members_as_percent_of_their_mean_size": 14.5}, "TASK against HSE06": {"on_each_member's_sign": {"agree": 3, "disagree": 0}, "on_each_pair's_order": {"agree": 3, "disagree": 0}, "mean_difference": -0.907, "mean_absolute_difference_as_percent_of_the_mean_size": 36.0, "mean_absolute_difference_in_changes_between_members_as_percent_of_their_mean_size": 44.9}, "r²SCAN against HSE06": {"on_each_member's_sign": {"agree": 3, "disagree": 0}, "on_each_pair's_order": {"agree": 3, "disagree": 0}, "mean_difference": -0.96, "mean_absolute_difference_as_percent_of_the_mean_size": 38.1, "mean_absolute_difference_in_changes_between_members_as_percent_of_their_mean_size": 10.1}}}, {"quantity": "the level +2/+1 with the passivant, in eV over the valence edge of amorphous InGaZn₄O₇", "methods_and_checks": ["Plane-wave PAW DFT, with waves that fade out about a cutoff of 510 eV and end at 561, the one k-point (¼, ¼, ¼) and 0.01 eV of Gaussian smearing. The meta-GGA r²SCAN and the screened hybrid HSE06 each relaxed all the atoms, at a fixed lattice. The learned potential PET-MAD proposed the forms. Each defect is in its lowest held charge, and a group such as OH is whole unless a note says otherwise. A layer's band edges are calculated apart, in the same functional on a k-mesh, and lined up by the potential at its inner atoms. They are the bulk material's, and lack a thin layer's confinement, though a monolayer's are those of the lone sheet. A crystal's have r²SCAN's shift from spin–orbit coupling, which nothing else has, and a glass's lie in the tails of its bands. Against 10 measured activation energies of H₂'s reaction with dangling bonds and of the H's loss, with zero-point terms, HSE06 was 0.35 eV off on average (16% of their size). That missed our marks, but beat predicting no change between like cases. The others' mean misses were: HISS 0.36 eV (17%), r²SCAN 0.39 eV (18%). At the Si and Ge of a channel, its barriers counted from H₂ in the gas were on average 0.33 eV too low (21%), and its energies to free an H atom 0.48 eV too high (18%). Some of the measured barriers count from H₂ dissolved in the oxide, which could move that first error by 0.1 eV (6%) either way. Those are all in Si, SiGe, SiC or SiO₂, and no other material's, passivant's or step's energy was checked. r²SCAN's anharmonic X–H stretches were on average 2.6% from 12 measured ones, some of them on free surfaces. That failed our check, as it did no better between like cases than predicting no change. Against 10 measured levels of dangling bonds at Si and SiC under SiO₂, HSE06 was 0.58 eV off on average (28% of the gap). That failed our check, as it did no better between like cases than predicting no change. On Si its +1/0 levels were on average 0.31 eV too low (28%), and its 0/−1 levels 0.13 eV too high (12%). On SiC those of a C adatom over a second-layer C, which may not be the measured centre, were 2.01 eV too high (62%). Against 46 measured levels of main-group defects in bulk crystals, placed in the middle of such stacks' channels, HSE06 gave a value for 43, and was 0.13 eV off on average (7% of the gap). That missed our marks, but beat predicting no change between like cases. Against 24 measured levels of transition metals placed likewise, HSE06 was 0.18 eV off on average (13% of the gap). That passed our check. Against 9 measured levels in insulators, which are less surely assigned, HSE06 gave a value for 7, and was 0.54 eV off on average (8% of the insulator's calculated gap), mostly too low. That missed our marks, but beat predicting no change between like cases. Against 36 measured valence offsets at insulators, HSE06 was 0.73 eV off on average (36% of their size), mostly too low. That missed our marks, but beat predicting no change between like cases. HSE06's isotropic hyperfine couplings were a median of 22% from 9 measured ones. That missed our marks, but beat predicting no change between like cases."], "members": [{"member": "at a depth of 0.6 Å (O142, which was bonded to one Ga, one Hf and one Zn)", "note": "In HSE06 these two charges are never the lowest together. In HSE06's charge +4 the passivant has left the vacancy's neighbours, and bonds only to O116 and O104. That charge's energies and levels are those of the open vacancy with the passivant beside it. Bare: In r²SCAN charge +2 lies 1.83 eV lower, by its relaxation alone, once the defect has moved to a site nearby, which isn't counted here. Bare: In HSE06's charge +2 the stack has rebonded well beyond the defect, and an atom over 5 Å away has moved by over 1 Å. Its energy and levels include that rearrangement. With the passivant: In r²SCAN charge +4 lies 1.13 eV lower, by its relaxation alone, once the defect has moved to a site nearby, which isn't counted here.", "HSE06": 4.77, "HISS": 5.5, "TASK": 3.95}, {"member": "at a depth of 1.8 Å (O92, which was bonded to two Zn, one Ga and one In)", "note": "In HSE06 these two charges are never the lowest together. In HSE06's charge +4 the passivant has left the vacancy's neighbours, and bonds only to O217 and O137. That charge's energies and levels are those of the open vacancy with the passivant beside it. This site's other passivants may count from the higher form, so their energies needn't compare with these. With the passivant: In charge 0 the atoms ended in different forms in HSE06 and r²SCAN, so part of their difference is one of structure.", "HISS": 4.34, "TASK": 3.18, "r²SCAN": 2.77}]}, {"quantity": "the level +2/0 with the passivant, in eV over the valence edge of amorphous InGaZn₄O₇", "methods_and_checks": ["Plane-wave PAW DFT, with waves that fade out about a cutoff of 510 eV and end at 561, the one k-point (¼, ¼, ¼) and 0.01 eV of Gaussian smearing. The meta-GGA r²SCAN and the screened hybrid HSE06 each relaxed all the atoms, at a fixed lattice. The learned potential PET-MAD proposed the forms. Each defect is in its lowest held charge, and a group such as OH is whole unless a note says otherwise. A layer's band edges are calculated apart, in the same functional on a k-mesh, and lined up by the potential at its inner atoms. They are the bulk material's, and lack a thin layer's confinement, though a monolayer's are those of the lone sheet. A crystal's have r²SCAN's shift from spin–orbit coupling, which nothing else has, and a glass's lie in the tails of its bands. Against 10 measured activation energies of H₂'s reaction with dangling bonds and of the H's loss, with zero-point terms, HSE06 was 0.35 eV off on average (16% of their size). That missed our marks, but beat predicting no change between like cases. The others' mean misses were: HISS 0.36 eV (17%), r²SCAN 0.39 eV (18%). At the Si and Ge of a channel, its barriers counted from H₂ in the gas were on average 0.33 eV too low (21%), and its energies to free an H atom 0.48 eV too high (18%). Some of the measured barriers count from H₂ dissolved in the oxide, which could move that first error by 0.1 eV (6%) either way. Those are all in Si, SiGe, SiC or SiO₂, and no other material's, passivant's or step's energy was checked. r²SCAN's anharmonic X–H stretches were on average 2.6% from 12 measured ones, some of them on free surfaces. That failed our check, as it did no better between like cases than predicting no change. Against 10 measured levels of dangling bonds at Si and SiC under SiO₂, HSE06 was 0.58 eV off on average (28% of the gap). That failed our check, as it did no better between like cases than predicting no change. On Si its +1/0 levels were on average 0.31 eV too low (28%), and its 0/−1 levels 0.13 eV too high (12%). On SiC those of a C adatom over a second-layer C, which may not be the measured centre, were 2.01 eV too high (62%). Against 46 measured levels of main-group defects in bulk crystals, placed in the middle of such stacks' channels, HSE06 gave a value for 43, and was 0.13 eV off on average (7% of the gap). That missed our marks, but beat predicting no change between like cases. Against 24 measured levels of transition metals placed likewise, HSE06 was 0.18 eV off on average (13% of the gap). That passed our check. Against 9 measured levels in insulators, which are less surely assigned, HSE06 gave a value for 7, and was 0.54 eV off on average (8% of the insulator's calculated gap), mostly too low. That missed our marks, but beat predicting no change between like cases. Against 36 measured valence offsets at insulators, HSE06 was 0.73 eV off on average (36% of their size), mostly too low. That missed our marks, but beat predicting no change between like cases. HSE06's isotropic hyperfine couplings were a median of 22% from 9 measured ones. That missed our marks, but beat predicting no change between like cases."], "members": [{"member": "at a depth of 0.6 Å (O142, which was bonded to one Ga, one Hf and one Zn)", "note": "In HSE06's charge +4 the passivant has left the vacancy's neighbours, and bonds only to O116 and O104. That charge's energies and levels are those of the open vacancy with the passivant beside it. Bare: In r²SCAN charge +2 lies 1.83 eV lower, by its relaxation alone, once the defect has moved to a site nearby, which isn't counted here. Bare: In HSE06's charge +2 the stack has rebonded well beyond the defect, and an atom over 5 Å away has moved by over 1 Å. Its energy and levels include that rearrangement. With the passivant: In r²SCAN charge +4 lies 1.13 eV lower, by its relaxation alone, once the defect has moved to a site nearby, which isn't counted here.", "HSE06": 3.29, "HISS": 3.93, "TASK": 2.29}, {"member": "at a depth of 1.8 Å (O92, which was bonded to two Zn, one Ga and one In)", "note": "In HSE06's charge +4 the passivant has left the vacancy's neighbours, and bonds only to O217 and O137. That charge's energies and levels are those of the open vacancy with the passivant beside it. This site's other passivants may count from the higher form, so their energies needn't compare with these. With the passivant: In charge 0 the atoms ended in different forms in HSE06 and r²SCAN, so part of their difference is one of structure.", "HSE06": 3.14, "HISS": 3.79, "TASK": 2.57}]}, {"quantity": "the level +1/0 with the passivant, in eV over the valence edge of amorphous InGaZn₄O₇", "methods_and_checks": ["Plane-wave PAW DFT, with waves that fade out about a cutoff of 510 eV and end at 561, the one k-point (¼, ¼, ¼) and 0.01 eV of Gaussian smearing. The meta-GGA r²SCAN and the screened hybrid HSE06 each relaxed all the atoms, at a fixed lattice. The learned potential PET-MAD proposed the forms. Each defect is in its lowest held charge, and a group such as OH is whole unless a note says otherwise. A layer's band edges are calculated apart, in the same functional on a k-mesh, and lined up by the potential at its inner atoms. They are the bulk material's, and lack a thin layer's confinement, though a monolayer's are those of the lone sheet. A crystal's have r²SCAN's shift from spin–orbit coupling, which nothing else has, and a glass's lie in the tails of its bands. Against 10 measured activation energies of H₂'s reaction with dangling bonds and of the H's loss, with zero-point terms, HSE06 was 0.35 eV off on average (16% of their size). That missed our marks, but beat predicting no change between like cases. The others' mean misses were: HISS 0.36 eV (17%), r²SCAN 0.39 eV (18%). At the Si and Ge of a channel, its barriers counted from H₂ in the gas were on average 0.33 eV too low (21%), and its energies to free an H atom 0.48 eV too high (18%). Some of the measured barriers count from H₂ dissolved in the oxide, which could move that first error by 0.1 eV (6%) either way. Those are all in Si, SiGe, SiC or SiO₂, and no other material's, passivant's or step's energy was checked. r²SCAN's anharmonic X–H stretches were on average 2.6% from 12 measured ones, some of them on free surfaces. That failed our check, as it did no better between like cases than predicting no change. Against 10 measured levels of dangling bonds at Si and SiC under SiO₂, HSE06 was 0.58 eV off on average (28% of the gap). That failed our check, as it did no better between like cases than predicting no change. On Si its +1/0 levels were on average 0.31 eV too low (28%), and its 0/−1 levels 0.13 eV too high (12%). On SiC those of a C adatom over a second-layer C, which may not be the measured centre, were 2.01 eV too high (62%). Against 46 measured levels of main-group defects in bulk crystals, placed in the middle of such stacks' channels, HSE06 gave a value for 43, and was 0.13 eV off on average (7% of the gap). That missed our marks, but beat predicting no change between like cases. Against 24 measured levels of transition metals placed likewise, HSE06 was 0.18 eV off on average (13% of the gap). That passed our check. Against 9 measured levels in insulators, which are less surely assigned, HSE06 gave a value for 7, and was 0.54 eV off on average (8% of the insulator's calculated gap), mostly too low. That missed our marks, but beat predicting no change between like cases. Against 36 measured valence offsets at insulators, HSE06 was 0.73 eV off on average (36% of their size), mostly too low. That missed our marks, but beat predicting no change between like cases. HSE06's isotropic hyperfine couplings were a median of 22% from 9 measured ones. That missed our marks, but beat predicting no change between like cases."], "members": [{"member": "at a depth of 0.6 Å (O142, which was bonded to one Ga, one Hf and one Zn)", "note": "In HSE06 these two charges are never the lowest together. In HSE06's charge +4 the passivant has left the vacancy's neighbours, and bonds only to O116 and O104. That charge's energies and levels are those of the open vacancy with the passivant beside it. Bare: In r²SCAN charge +2 lies 1.83 eV lower, by its relaxation alone, once the defect has moved to a site nearby, which isn't counted here. Bare: In HSE06's charge +2 the stack has rebonded well beyond the defect, and an atom over 5 Å away has moved by over 1 Å. Its energy and levels include that rearrangement. With the passivant: In r²SCAN charge +4 lies 1.13 eV lower, by its relaxation alone, once the defect has moved to a site nearby, which isn't counted here.", "HSE06": 1.8, "HISS": 2.36, "TASK": 0.63, "r²SCAN": 0.88}, {"member": "at a depth of 1.8 Å (O92, which was bonded to two Zn, one Ga and one In)", "note": "In HSE06 these two charges are never the lowest together. In HSE06's charge +4 the passivant has left the vacancy's neighbours, and bonds only to O217 and O137. That charge's energies and levels are those of the open vacancy with the passivant beside it. This site's other passivants may count from the higher form, so their energies needn't compare with these. With the passivant: In charge 0 the atoms ended in different forms in HSE06 and r²SCAN, so part of their difference is one of structure.", "HSE06": 2.6, "HISS": 3.23, "TASK": 1.97, "r²SCAN": 1.77}], "agreement": {"margin": 0.05, "HISS against HSE06": {"on_each_member's_sign": {"agree": 2, "disagree": 0}, "on_each_pair's_order": {"agree": 1, "disagree": 0}, "mean_difference": 0.595, "mean_absolute_difference_as_percent_of_the_mean_size": 27.0, "mean_absolute_difference_in_changes_between_members_as_percent_of_their_mean_size": 8.8}, "TASK against HSE06": {"on_each_member's_sign": {"agree": 2, "disagree": 0}, "on_each_pair's_order": {"agree": 1, "disagree": 0}, "mean_difference": -0.9, "mean_absolute_difference_as_percent_of_the_mean_size": 40.9, "mean_absolute_difference_in_changes_between_members_as_percent_of_their_mean_size": 67.5}, "r²SCAN against HSE06": {"on_each_member's_sign": {"agree": 2, "disagree": 0}, "on_each_pair's_order": {"agree": 1, "disagree": 0}, "mean_difference": -0.875, "mean_absolute_difference_as_percent_of_the_mean_size": 39.8, "mean_absolute_difference_in_changes_between_members_as_percent_of_their_mean_size": 11.2}}}]}